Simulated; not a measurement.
{"series": "The residual resistivity of RuAl (CsCl type) with Ti on sites of Al", "what_changes": "their number", "about": "These values are gathered from the members' own records, and the series may have further members that aren't given here. A pair of members is compared in the methods that have both. The methods disagree on it if two put it in opposite orders, each by more than any stated margin, and it's otherwise too close to tell if one is within that margin. Signs are counted likewise. A percentage is null where the mean size is within the margin. Agreement between methods doesn't show that they're right.", "quantities": [{"quantity": "the residual resistivity, in µΩ·cm", "methods_and_checks": ["The Kubo–Greenwood formula on plane-wave DFT in VASP, with our own extrapolation from an added scattering rate η to none, in three random supercells of about 200 sites, with their atoms at rest after relaxations by a learned potential and then PBEsol. The cells' scatter leaves a value unsure by several per cent or more, in all the methods alike, so close members' order is unsure. We didn't calculate whether a crystal would hold so much disorder. We compared about 680 of our results with about 3 defects for each 100 sites, in PBEsol, with the dilute limit by another method and program, which they needn't match exactly. In hosts with ample carriers, about 530 defects with no spin gave a median of 0.99 times that limit, with four fifths between 0.78 and 1.22 times, and all between 0.3 and 2.5. Another 70 weak scatterers, whose limit is under 5 µΩ·cm, gave 0.8 to 2.3 times, and 34 that were run with spin 0.2 to 1.9. In semimetals and other hosts with few carriers, 46 gave 0.1 to 3.3 times. That leaves out the cases that we call unresolved and ten whose guests lay in another place, and no larger amount was compared. The functionals share these errors, so their spread is no bound on them. This method narrowly passed its lab check on crystals. r²SCAN (or PBEsol, for three with moments) was off by a factor of 1.32 on average, where our limit for passing is 1.35, against the measured residual resistivities of 21 crystals with 2 to 26% of vacancies or solutes. It gave 0.6 to 1.3 times the measured value, but 3.5 times for one nitride whose perfect crystal is unstable. It put in the right order all ten pairs that differ only in amount, and whose measured values differ by over 20%. None had interstitials or exchanged atoms, and none was of NiAl, TiN, Ru, Mo, Rh or Ir."], "members": [{"member": "2.8 for each 100 of all its sites, which is 6% of its Al sites", "r²SCAN": 9.0, "PBEsol": 9.3, "LDA": 9.4}, {"member": "6.1 for each 100 of all its sites, which is 12% of its Al sites", "r²SCAN": 18.7, "PBEsol": 18.9, "LDA": 19.1}, {"member": "11.8 for each 100 of all its sites, which is 24% of its Al sites", "r²SCAN": 33.9, "PBEsol": 35.2, "LDA": 35.6}], "agreement": {"margin": 2.0, "all methods": {"on_each_member's_sign": {"agree": 3, "disagree": 0}, "on_each_pair's_order": {"agree": 3, "disagree": 0}}, "PBEsol against r²SCAN": {"on_each_member's_sign": {"agree": 3, "disagree": 0}, "on_each_pair's_order": {"agree": 3, "disagree": 0}, "mean_difference": 0.6, "mean_absolute_difference_as_percent_of_the_mean_size": 2.9, "mean_absolute_difference_in_changes_between_members_as_percent_of_their_mean_size": 4.4}, "LDA against r²SCAN": {"on_each_member's_sign": {"agree": 3, "disagree": 0}, "on_each_pair's_order": {"agree": 3, "disagree": 0}, "mean_difference": 0.833, "mean_absolute_difference_as_percent_of_the_mean_size": 4.1, "mean_absolute_difference_in_changes_between_members_as_percent_of_their_mean_size": 5.2}}}]}